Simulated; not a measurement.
{"material": "amorphous Hf₆₇Si₂₆Al₇ oxynitride with 18% N", "family": "amorphous high-κ oxides", "design": {"base": "Hf", "second": "Si", "second_percent": 26, "third": "Al", "third_percent": 7, "fourth": null, "fourth_percent": 0, "nitrogen": 18}, "nominal_atomic_percent": {"Al": 2.5, "Hf": 23.91, "N": 11.58, "O": 52.74, "Si": 9.28}, "method": "One cell of this glass, which learned potentials quenched from the melt and DFT then relaxed. One cell's values scatter about the glass's. Springs kept the hot anions from pairing. So fast a quench leaves more disorder than a real glass has, and the composition may really crystallise or unmix. VASP then calculated the cells in r²SCAN+rVV10 at one k-point, without spin. A cell counts as relaxed if no force is over 0.15 eV/Å. A learned potential proposes how the ions follow a strain or a field, and directions in which it slides are pinned. That can leave one cell's modulus a fifth too high. The moduli are Voigt's averages, an upper bound. Neighbours are counted within 1.32 times the cation's usual distance to its three nearest anions, and their means are over the cations. The mean bond length averages each kind of bond's median. The formation energy is from the elements' crystals and molecules, whose runs had their own cutoff and k-meshes, with no correction. The electrons' responses are plain r²SCAN's. The spectrum is of independent electrons on a finer mesh, with the empty bands raised by HSE06's shift. Tauc's line is fitted where α is 30,000 to 200,000 per cm, and no gap is given where it ends well below the cells' lowest transitions. The index is at 633 nm, from ε∞ in a finite field, with that spectrum's dispersion.", "check_against_measurements": {"summary": "Against measurements on dense films and bulk glasses of oxides and oxynitrides, this method's mean error, and its root-mean-square error in a change, were: density 1% low and 5% (45 cases); Young's modulus 18% low and 21% (29 cases); index 1% high and 3% (34 cases); dielectric constant κ 3% low and 37% (76 cases); Tauc gap 13% low and 23% (31 cases, and 1 with no value). Over amorphous materials of all sorts, they were 1% high and 2% for 50 bond lengths, and 1% high and 13% for 53 coordination numbers. No formation energy or thermal conductivity was compared.", "properties": {"density": {"bar": "met", "least_change_taken_as_resolved": "12%"}, "Young's modulus": {"bar": "missed, with an error in a change of 21% (23% among films), against a bar of 11% and 64% for predicting no change", "least_change_taken_as_resolved": "26%"}, "refractive index": {"bar": "missed, with an error in a change of 4.1% among films, against a bar of 3.5% and 19% for predicting no change", "least_change_taken_as_resolved": "7%"}, "dielectric constant κ": {"bar": "missed, with an error in a change of 37% (45% among films), against a bar of 15% and 90% for predicting no change", "least_change_taken_as_resolved": "57%"}, "Tauc gap": {"bar": "missed, with an error in a change of 23%, against a bar of 9% and 39% for predicting no change", "least_change_taken_as_resolved": "26%"}, "mean bond length": {"bar": "missed, with an error in a change of 2.7% among films, against a bar of 2% and 22% for predicting no change", "least_change_taken_as_resolved": "4%"}, "mean coordination number": {"bar": "missed, with an error in a change of 13% (15% among films), against a bar of 10% and 69% for predicting no change", "least_change_taken_as_resolved": "17%"}}}, "atoms_in_the_cell": {"Al": 2, "Hf": 25, "N": 12, "O": 53, "Si": 9}, "density_g_per_cm3": 7.763, "youngs_modulus_gpa": 135.38, "mean_coordination": 5.556, "mean_bond_length_angstrom": 2.031, "formation_energy_ev_per_atom": -3.105, "static_dielectric_constant": 15.572, "refractive_index": 2.073, "tauc_gap_ev": 4.451, "bulk_modulus_gpa": 117.855, "shear_modulus_gpa": 51.729, "electronic_dielectric_constant": 4.155, "hse06_gap_between_levels_at_gamma_ev": 4.478, "failures": [], "structure_from_the_learned_potential": {"cubic_cell_side_angstrom": 10.785, "positions_angstrom": {"Al": [[5.11, 8.548, 3.035], [10.528, 6.158, 3.379]], "Hf": [[0.096, 3.482, 2.055], [6.528, 5.585, 0.452], [0.143, 8.655, 4.982], [2.955, 10.71, 3.137], [9.282, 0.251, 0.126], [9.779, 7.183, 0.53], [2.392, 7.178, 1.929], [1.947, 9.523, 10.633], [7.467, 8.368, 8.619], [0.232, 3.326, 8.981], [3.036, 3.431, 7.347], [9.735, 6.028, 7.721], [8.186, 8.691, 2.698], [7.952, 7.236, 5.499], [2.857, 4.446, 0.228], [2.469, 10.777, 6.982], [5.405, 0.704, 8.688], [9.547, 3.613, 5.461], [5.664, 9.726, 5.681], [2.335, 5.093, 4.246], [6.537, 4.622, 7.304], [6.31, 0.674, 1.592], [10.654, 9.132, 8.175], [10.025, 0.517, 3.417], [7.928, 2.917, 9.809]], "N": [[7.395, 1.175, 10.76], [6.696, 2.366, 8.174], [0.029, 1.835, 4.922], [9.337, 7.402, 3.86], [2.672, 0.802, 5.018], [2.248, 0.233, 1.093], [1.339, 7.03, 3.679], [9.168, 1.936, 6.864], [9.834, 7.837, 6.645], [6.038, 9.629, 9.347], [0.253, 10.363, 6.58], [2.163, 4.542, 8.828]], "O": [[3.164, 2.56, 10.681], [3.616, 1.643, 7.997], [4.734, 4.926, 0.632], [9.388, 4.451, 9.193], [2.458, 6.412, 10.525], [8.126, 10.783, 2.353], [10.756, 4.306, 7.073], [6.343, 5.863, 5.228], [7.11, 8.72, 6.66], [7.566, 6.397, 7.599], [6.67, 2.264, 2.697], [2.309, 5.089, 2.101], [3.333, 8.768, 2.703], [0.092, 10.092, 10.054], [0.694, 6.942, 8.612], [0.929, 8.069, 0.911], [6.156, 7.316, 10.236], [4.654, 4.45, 7.212], [4.272, 4.59, 4.094], [6.744, 4.668, 9.436], [6.661, 4.909, 2.803], [9.757, 1.907, 9.726], [4.96, 10.199, 3.819], [3.806, 8.619, 0.053], [0.756, 3.677, 0.206], [2.063, 8.683, 6.102], [4.518, 8.008, 5.746], [0.233, 4.561, 4.049], [10.165, 1.538, 1.63], [6.69, 8.401, 4.057], [0.836, 10.149, 3.481], [7.39, 3.33, 5.858], [9.201, 9.805, 4.385], [5.965, 9.188, 1.443], [1.057, 1.854, 7.544], [9.114, 7.239, 9.47], [7.869, 3.917, 0.91], [4.919, 6.781, 2.907], [10.33, 5.557, 1.705], [8.962, 3.417, 3.295], [2.209, 3.405, 5.476], [7.959, 6.957, 1.391], [8.815, 9.829, 8.785], [9.301, 9.081, 1.008], [4.762, 0.652, 10.627], [6.712, 0.633, 6.142], [2.618, 6.058, 5.921], [4.279, 1.285, 2.159], [4.464, 10.291, 7.181], [8.948, 5.459, 5.818], [1.688, 2.563, 3.022], [3.266, 7.144, 8.054], [2.008, 9.663, 8.619]], "Si": [[5.516, 5.549, 3.84], [7.496, 1.894, 6.739], [3.162, 7.496, 6.434], [1.711, 2.095, 4.598], [10.617, 1.187, 6.557], [3.503, 1.25, 0.704], [7.543, 3.558, 2.497], [2.173, 6.29, 8.91], [5.397, 8.74, 10.626]]}}, "structure_relaxed_by_dft": {"cubic_cell_side_angstrom": 10.736, "positions_angstrom": {"Al": [[5.076, 8.501, 3.089], [10.492, 6.13, 3.334]], "Hf": [[0.073, 3.442, 2.029], [6.511, 5.527, 0.442], [0.16, 8.607, 4.935], [2.948, 10.677, 3.169], [9.135, 0.206, 0.079], [9.766, 7.136, 0.509], [2.468, 7.151, 1.889], [1.904, 9.505, 10.615], [7.392, 8.305, 8.598], [0.213, 3.283, 8.935], [3.029, 3.391, 7.314], [9.709, 6.01, 7.684], [8.123, 8.636, 2.654], [7.913, 7.232, 5.486], [2.843, 4.412, 0.217], [2.511, 0.028, 7.01], [5.414, 0.724, 8.8], [9.531, 3.631, 5.428], [5.701, 9.774, 5.629], [2.328, 5.07, 4.208], [6.512, 4.605, 7.216], [6.187, 0.64, 1.612], [10.604, 9.097, 8.157], [9.964, 0.512, 3.375], [7.866, 2.894, 9.713]], "N": [[7.196, 1.155, 10.612], [6.642, 2.352, 8.048], [0.019, 1.807, 4.906], [9.291, 7.353, 3.84], [2.682, 0.823, 5.044], [2.165, 0.25, 1.16], [1.345, 7.011, 3.642], [9.169, 2.004, 6.905], [9.782, 7.828, 6.62], [5.941, 9.531, 9.336], [0.253, 10.317, 6.579], [2.165, 4.524, 8.776]], "O": [[3.2, 2.533, 10.589], [3.62, 1.64, 8.049], [4.718, 4.879, 0.648], [9.349, 4.442, 9.152], [2.485, 6.371, 10.465], [8.052, 10.719, 2.242], [0.007, 4.315, 7.04], [6.3, 5.833, 5.205], [7.074, 8.723, 6.654], [7.511, 6.387, 7.569], [6.623, 2.233, 2.677], [2.311, 5.076, 2.082], [3.31, 8.742, 2.798], [0.088, 10.102, 10.013], [0.721, 6.935, 8.576], [0.946, 8.005, 0.892], [6.087, 7.237, 10.19], [4.63, 4.433, 7.161], [4.256, 4.502, 4.065], [6.706, 4.631, 9.371], [6.64, 4.886, 2.78], [9.67, 1.878, 9.696], [5.016, 10.222, 3.736], [3.739, 8.494, 0.203], [0.777, 3.607, 0.188], [2.04, 8.654, 6.096], [4.491, 8.064, 5.646], [0.228, 4.539, 4.021], [10.068, 1.53, 1.601], [6.66, 8.353, 4.056], [0.843, 10.12, 3.498], [7.395, 3.334, 5.764], [9.133, 9.75, 4.311], [5.935, 9.084, 1.466], [1.096, 1.839, 7.517], [9.09, 7.227, 9.408], [7.843, 3.852, 0.891], [4.854, 6.735, 2.909], [10.284, 5.506, 1.67], [8.924, 3.388, 3.277], [2.176, 3.407, 5.459], [7.935, 6.912, 1.354], [8.731, 9.792, 8.833], [9.311, 9.024, 1.02], [4.634, 0.505, 10.666], [6.871, 0.656, 5.884], [2.652, 6.045, 5.869], [4.213, 1.352, 2.182], [4.551, 10.346, 7.148], [8.89, 5.449, 5.82], [1.665, 2.542, 3.011], [3.304, 7.131, 8.001], [2.033, 9.627, 8.611]], "Si": [[5.478, 5.491, 3.821], [7.501, 1.906, 6.648], [3.175, 7.491, 6.377], [1.695, 2.093, 4.595], [10.57, 1.184, 6.542], [3.419, 1.252, 0.745], [7.506, 3.52, 2.48], [2.202, 6.267, 8.849], [5.325, 8.646, 10.626]]}}, "run_times": ["melt and quench on the learned potential PET-MAD-S 1.6 (with VASP's single points, to correct its pressure), 6 runs (98 to 101 atoms): 7,273 to 10,725 s each on 4 vCPUs (AMD EPYC).", "r²SCAN+rVV10 relaxation in VASP, 6 runs (98 to 101 atoms): 303 to 1,245 s each on 16 vCPUs (AMD EPYC, Intel Xeon).", "r²SCAN response to a field in VASP, 4 runs (98 to 101 atoms): 749 to 1,607 s each on 16 vCPUs (AMD EPYC, Intel Xeon).", "r²SCAN+rVV10 force constants in VASP, 4 runs (98 to 101 atoms): 537 to 787 s each on 16 vCPUs (AMD EPYC, Intel Xeon).", "r²SCAN+rVV10 elastic constants in VASP, 6 runs (98 to 101 atoms): 821 to 1,549 s each on 16 vCPUs (AMD EPYC, Intel Xeon).", "HSE06 levels in VASP, 4 runs (98 to 101 atoms): 151 to 226 s each on 16 vCPUs (AMD EPYC, Intel Xeon).", "r²SCAN optical spectrum in VASP, 4 runs (98 to 101 atoms): 495 to 1,010 s each on 16 vCPUs (AMD EPYC, Intel Xeon)."]}